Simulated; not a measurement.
{"conductor": "RuAl (CsCl type)", "space_group": "Pm-3m (221)", "shape": "a free-standing wire along [100]", "atoms_in_the_bare_cut's_repeat": "Al19Ru19", "nominal_diameter_nm_at_r²SCAN's_lattice": 1.47, "series": ["The wires of RuAl (CsCl type) along [100]"], "about": "The ballistic conductance counts the channels that are open along the current, with the atoms at rest. It's the most that this perfect periodic structure could pass, with ideal contacts, and isn't a resistivity: a real line conducts far less once it's longer than a mean free path, and roughness can scatter its surface's states most.", "method": "Plane-wave PAW DFT in VASP, in r²SCAN, PBEsol, RPBE and PBEsol+SOC, at 450 eV, with the datasets Al and Ru_pv, about 11 Å of vacuum and no dipole correction. The structure is r²SCAN's, and in PBEsol and RPBE it's scaled evenly to that method's own bulk volume, without being relaxed again. PBEsol+SOC adds spin–orbit coupling to PBEsol's converged potential, without further self-consistency. The self-consistent run, which gives the work function, has a Gaussian smearing of 0.06 eV, and k-points that span 60 Å or more. In its fixed potential we took the bands and their slopes at 66 k-points in r²SCAN, on a mesh that is 3 times as fine near the Fermi level. Our own script then continued each level linearly across its cell of that mesh, found the chemical potential at 300 K, and averaged the number of open channels over the electrons' energies. The bulk's values are calculated likewise, along the same direction. The nominal diameter and cross-section are those of a cylinder that holds the conductor's atoms at the bulk's mean volume for an atom. The excess energy is at 0 K, over as much of the bulk crystal as its atoms make. 1 fΩ m² is 10⁻¹⁵ Ω m², and one quantum is 77.5 µS.", "structure_found_by": "Of the round cuts of about this diameter through the crystal, we took the one that breaks the fewest bonds for its girth and keeps near the formula, by a count of bonds and not by DFT. It keeps r²SCAN's bulk lattice along its axis, in the shortest repeat. PBEsol relaxed all its atoms, both as cut and from a shaken start with no symmetry. The shaken one ended no lower, to within 11 meV, so r²SCAN then relaxed the other. Longer repeats and other packings weren't searched, so it needn't be the lowest form, and a real wire might reconstruct or break up. r²SCAN's relaxation has 0.1 eV of smearing, and k-points that span 40 Å or more. With those it also tried a start with parallel moments and one with mixed signs. The cell is 0.311 eV lower with moments, so it was relaxed again with them, and the other methods start from those. Each method's final run also started from larger moments, whose state is taken, with no further relaxation, if it's over 3 meV lower. Another magnetic order may be lower still.", "tests": "Our sums gave free electrons' exact conductance within 1% in one, two and three dimensions, but they can miscount at a node or a small gap, usually upwards, unless the mesh there is very fine. Several metals' bulk conductances are within about 1% of those that a second code, our DFT code, gave by another method, and CoSi's and CuAl2's within 3%. A finer mesh moved most tested bulks' by at most about 1%. In six wires, of Cu, Ru, Mo, NiAl, CoSi and NbAs, a cutoff of 600 eV, 5 Å more vacuum or denser k-points in the self-consistent run moved r²SCAN's conductance by at most 1.3%, its excess energy by 0.2% and its work function by 0.09 eV (2%). Two other settings matter more. ", "lab_check": "The conductance hasn't been checked against measurements. The work functions missed our check, on 24 clean faces of ten elements, in films of 1.5 nm or more, against Derry, Kern and Worth's recommended values (as arXiv:1902.07811 quotes them). On average r²SCAN's were 0.28 eV (5.9%) off, PBEsol's 0.20 eV (4.2%) and RPBE's 0.41 eV (8.7%), mostly too low, where our mark was 5%. Their changes between faces were 38 to 43% off, against a mark of 35%, though about 89% had the right sign.", "doubts": ["Some of these results are doubtful; see the notes after them."], "results": {"r²SCAN": {"ballistic_conductance_along": {"[100]": {"in_quanta_of_2e2_over_h": 20.6, "per_area_of_the_cross_section_per_fOhm_m2": 0.943, "the_bulk's_per_fOhm_m2": 1.27, "over_the_bulk's": 0.744, "quanta_with_the_chemical_potential_shifted_by_eV": {"-0.2": 23.1, "-0.1": 21.6, "+0.1": 19.9, "+0.2": 18.8}, "percent_in_the_up_spin": 47, "conductivity_over_the_bulk's_if_all_states_had_one_lifetime": 0.552}}, "density_of_states_at_the_chemical_potential_per_eV_and_atom_of_the_conductor": 0.683, "the_bulk's_density_of_states": 0.773, "work_function_eV": 4.34, "excess_energy_eV_per_atom": 0.601, "excess_energy_per_nominal_surface_J_m2": 2.66, "moments_in_the_atoms'_spheres_muB": {"least": -0.25, "most": 1.24, "sum": 5.56}}, "PBEsol": {"lengths_scaled_by": 0.9978, "ballistic_conductance_along": {"[100]": {"in_quanta_of_2e2_over_h": 22.3, "per_area_of_the_cross_section_per_fOhm_m2": 1.03, "the_bulk's_per_fOhm_m2": 1.28, "over_the_bulk's": 0.801, "quanta_with_the_chemical_potential_shifted_by_eV": {"-0.2": 24.7, "-0.1": 23.7, "+0.1": 21.4, "+0.2": 21.8}, "conductivity_over_the_bulk's_if_all_states_had_one_lifetime": 0.5}}, "density_of_states_at_the_chemical_potential_per_eV_and_atom_of_the_conductor": 1.01, "the_bulk's_density_of_states": 0.794, "work_function_eV": 4.36, "excess_energy_eV_per_atom": 0.631, "excess_energy_per_nominal_surface_J_m2": 2.81, "moments_in_the_atoms'_spheres_muB": "none"}, "RPBE": {"lengths_scaled_by": 1.0125, "ballistic_conductance_along": {"[100]": {"in_quanta_of_2e2_over_h": 21.7, "per_area_of_the_cross_section_per_fOhm_m2": 0.972, "the_bulk's_per_fOhm_m2": 1.24, "over_the_bulk's": 0.783, "quanta_with_the_chemical_potential_shifted_by_eV": {"-0.2": 24.7, "-0.1": 23.2, "+0.1": 21.7, "+0.2": 21.1}, "percent_in_the_up_spin": 49, "conductivity_over_the_bulk's_if_all_states_had_one_lifetime": 0.484}}, "density_of_states_at_the_chemical_potential_per_eV_and_atom_of_the_conductor": 1.03, "the_bulk's_density_of_states": 0.855, "work_function_eV": 4.17, "excess_energy_eV_per_atom": 0.531, "excess_energy_per_nominal_surface_J_m2": 2.3, "moments_in_the_atoms'_spheres_muB": {"least": 0.0, "most": 0.3, "sum": 1.57}, "another_state_of_the_spins": {"from": "larger starting moments", "the_cell's_energy_over_the_state_above_eV": 0.006, "moments_muB": {"least": -0.02, "most": 0.83, "sum": 4.1}}}, "PBEsol+SOC": {"lengths_scaled_by": 0.9978, "ballistic_conductance_along": {"[100]": {"in_quanta_of_2e2_over_h": 21.7, "per_area_of_the_cross_section_per_fOhm_m2": 1.0, "the_bulk's_per_fOhm_m2": 1.26, "over_the_bulk's": 0.791, "quanta_with_the_chemical_potential_shifted_by_eV": {"-0.2": 24.0, "-0.1": 23.2, "+0.1": 20.5, "+0.2": 20.1}, "conductivity_over_the_bulk's_if_all_states_had_one_lifetime": 0.477}}, "density_of_states_at_the_chemical_potential_per_eV_and_atom_of_the_conductor": 1.01, "the_bulk's_density_of_states": 0.787}}, "agreement_on_the_conductance_per_area": {"[100]": {"range_across_methods_as_percent_of_their_mean": 8, "it_is": "below the bulk's in every method"}}, "inside_the_wire": {"about": "In r²SCAN. The shares of the conductance along [100] weigh each state by its projections on the atoms' spheres, which favour d orbitals.", "a_bond_joins_atoms_of_the_ideal_cut_within_A": 3.1, "percent_of_the_bulk's_bonds_lost": 17, "mean_change_in_a_bond's_length_percent": -1.0, "widest_distance_across_between_nuclei_A": 13.8, "percent_of_atoms_that_lost_a_bond": 58, "percent_of_the_conductance_on_those": 57}, "structure_in_r²SCAN": {"repeat_A": [[2.983, 0.0, 0.0]], "currents'_directions": {"[100]": [1.0, 0.0, 0.0]}, "atoms_A": [["Ru", 0.0, 5.548, 10.141], ["Al", 1.492, 7.037, 11.63], ["Ru", 0.0, 8.527, 10.143], ["Ru", 0.0, 5.55, 13.12], ["Al", 1.492, 7.023, 8.688], ["Al", 1.492, 4.094, 11.616], ["Ru", 0.0, 8.506, 13.099], ["Al", 1.492, 4.051, 8.645], ["Ru", 0.0, 5.509, 7.201], ["Ru", 0.0, 2.606, 10.103], ["Al", 1.492, 10.0, 11.621], ["Al", 1.492, 7.028, 14.593], ["Ru", 0.0, 8.499, 7.205], ["Ru", 0.0, 2.612, 13.093], ["Al", 1.492, 9.998, 8.662], ["Al", 1.492, 4.069, 14.592], ["Ru", 0.0, 11.58, 10.122], ["Ru", 0.0, 5.529, 16.173], ["Ru", 0.0, 2.547, 7.141], ["Al", 1.492, 9.983, 14.576], ["Al", 1.492, 7.003, 5.865], ["Al", 1.492, 1.272, 11.598], ["Ru", 0.0, 11.467, 13.153], ["Ru", 0.0, 8.56, 16.06], ["Al", 1.492, 4.066, 5.71], ["Al", 1.492, 1.116, 8.661], ["Ru", 0.0, 11.406, 7.06], ["Ru", 0.0, 2.466, 15.999], ["Al", 1.491, 9.886, 5.661], ["Al", 1.492, 1.066, 14.481], ["Ru", 0.0, 5.693, 4.294], ["Ru", 0.0, -0.299, 10.289], ["Al", 1.492, 12.78, 11.705], ["Al", 1.492, 7.111, 17.372], ["Al", 1.491, 12.736, 8.502], ["Al", 1.492, 3.908, 17.329], ["Ru", 0.0, 8.25, 4.261], ["Ru", 0.0, -0.334, 12.845]], "their_moments_muB": [-0.06, 0.0, -0.03, -0.03, 0.0, 0.0, 0.04, -0.01, 0.16, 0.16, 0.0, 0.0, 0.09, 0.09, 0.0, 0.0, 0.02, 0.02, 0.31, -0.01, -0.02, -0.02, 0.26, 0.26, -0.02, -0.02, -0.24, -0.24, -0.02, -0.02, 1.21, 1.21, -0.01, -0.01, 0.0, 0.0, 1.21, 1.21]}, "notes_on_the_results": {"doubts": ["It has moments in r²SCAN, unlike the bulk in these runs. r²SCAN tends to overestimate a metal's moments, so they may be too large or spurious.", "The methods differ by over half on the largest moment, which is part of their spread.", "In RPBE two starts ended in different states of the spins. "]}, "run_times": ["r²SCAN relaxation of a bulk crystal, in VASP (2 atoms): 20 s on 16 vCPUs (AMD EPYC).", "r²SCAN bands of a bulk crystal, in VASP (2 atoms): 431 s on 16 vCPUs (Intel Xeon).", "PBEsol relaxation of a bulk crystal, in VASP, 2 runs (2 atoms): 6 to 12 s each on 16 vCPUs (AMD EPYC, Intel Xeon).", "PBEsol bands of a bulk crystal, in VASP (2 atoms): 132 s on 16 vCPUs (Intel Xeon).", "RPBE relaxation of a bulk crystal, in VASP, 2 runs (2 atoms): 7 to 16 s each on 16 vCPUs (AMD EPYC).", "RPBE bands of a bulk crystal, in VASP (2 atoms): 176 s on 16 vCPUs (Intel Xeon).", "PBEsol bands with spin–orbit coupling of a bulk crystal, in VASP (2 atoms): 924 s on 16 vCPUs (AMD EPYC).", "PBEsol relaxation of a wire, in VASP, 2 runs (38 atoms): 1,450 to 1,841 s each on 32 vCPUs (AMD EPYC).", "r²SCAN relaxation of a wire, in VASP, 2 runs (38 atoms): 1,401 to 2,187 s each on 32 vCPUs (AMD EPYC, Intel Xeon).", "r²SCAN single point of a wire, in VASP, 3 runs (38 atoms): 1,271 to 2,556 s each on 32 vCPUs (AMD EPYC, Intel Xeon).", "r²SCAN bands of a wire, in VASP (38 atoms): 6,852 s on 32 vCPUs (AMD EPYC).", "r²SCAN single point of a bulk crystal, in VASP (2 atoms): 65 s on 16 vCPUs (AMD EPYC).", "PBEsol bands of a wire, in VASP (38 atoms): 5,283 s on 32 vCPUs (Intel Xeon).", "PBEsol single point of a wire, in VASP (38 atoms): 1,707 s on 32 vCPUs (AMD EPYC).", "PBEsol single point of a bulk crystal, in VASP (2 atoms): 18 s on 16 vCPUs (AMD EPYC).", "RPBE bands of a wire, in VASP (38 atoms): 6,765 s on 32 vCPUs (Intel Xeon).", "RPBE single point of a wire, in VASP (38 atoms): 1,296 s on 32 vCPUs (AMD EPYC).", "RPBE single point of a bulk crystal, in VASP (2 atoms): 31 s on 16 vCPUs (AMD EPYC).", "PBEsol bands with spin–orbit coupling of a wire, in VASP (38 atoms): 9,572 s on 32 vCPUs (Intel Xeon)."]}